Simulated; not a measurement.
{"formula": "Ca2GaAlO5", "space_group": "Cmc2_1", "property": "effective masses", "method": {"name": "r²SCAN without spin–orbit coupling or phonons, as the bare bands' conductivity masses, averaged over each edge's carriers at 300 K", "program": "The DFT code and BoltzTraP2 26.3.1", "known_error": "We have no test on bands as narrow as its holes', whose masses depend strongly on the functional, and whose real carriers often hop as small polarons, while in our tests the electrons' masses of 12 semiconductors were 8% off HSE06's."}, "notes": ["A carrier's mass is the harmonic mean over directions.", "The distance to the next band is the least at one k-point, among the states within 0.1 eV of the edge.", "Coordinates of k are in the reciprocal axes of the conventional cell.", "The remaining notes are on the crystal's structure and ground state.", "The gap in r²SCAN is typically 20 to 30% too narrow, by our tests."], "caution": "The crystal's structure or ground state is in some doubt; see the notes after the results.", "values": {"electron_mass_mₑ": 0.4, "electron_masses_by_direction_mₑ": {"along a": 0.33, "along b": 0.43, "along c": 0.46}, "electron_density_of_states_mass_mₑ": 0.4, "effective_density_of_conduction_states_at_300_K_per_cm3": 6.3e+18, "conduction_bottom_at": "Γ", "distance_to_the_next_conduction_band_eV": 0.98, "hole_mass_mₑ": 3.4, "hole_masses_by_direction_mₑ": {"along c": 1.6, "along a": 6.8, "along b": 9.3}, "hole_density_of_states_mass_mₑ": 7.2, "effective_density_of_valence_states_at_300_K_per_cm3": 4.8e+20, "valence_top_at": "near k = (0.34, 1, 0)", "distance_to_the_next_valence_band_eV": 0.01}, "structure": {"cell": {"a": 3.118, "b": 12.5, "c": 10.333}, "sites": [["Ca", "4a", 0, 0.0959, 0], ["Ca", "4a", 0, 0.1471, 0.3735], ["Ga", "4a", 0, 0.2203, 0.6514], ["Al", "4a", 0, 0.4671, 0.2252], ["O", "4a", 0, 0.0549, 0.6424], ["O", "4a", 0, 0.2759, 0.0209], ["O", "4a", 0, 0.3138, 0.2702], ["O", "4a", 0, 0.3761, 0.6766], ["O", "4a", 0, 0.4946, 0.8892]], "relaxed_in": "r²SCAN", "starting_structure": "a calculated one from the Alexandria database"}, "ground_state": {"method": "r²SCAN", "program": "dft", "energy_above_hull_meV_per_atom": 64, "magnetic_order": "none"}, "notes_on_the_results": {"notes": ["The remaining notes are on the crystal's structure and ground state.", "The crystal lies 64 meV per atom above another structure of this formula, one from OQMD in space group Ima2."]}, "run_times": {"this_property": ["r²SCAN single point with band energies, 5 runs (18 atoms, 81 k-points): from 8 s (bands at 68 k-points) to 64 s (bands at 320 k-points) on 16 vCPUs (Intel Xeon), summing to 2.7 min.", "r²SCAN single point with band energies (18 atoms, 81 k-points, bands at 35 k-points): 47 s on 4 vCPUs (Intel Xeon).", "BoltzTraP2, band interpolation and Boltzmann transport (18 atoms, 6 bands, 608 irreducible k-points): 26 s on 4 vCPUs (Intel Xeon).", "Together these used 49 vCPU-minutes."]}}